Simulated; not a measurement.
{"formula": "Tl2GeCl2F4", "space_group": "C2/m", "property": "spin–orbit splittings at the band edges", "method": {"name": "r²SCAN with spin–orbit coupling", "program": "dft", "known_error": "In our tests on 11 semiconductors with no atom heavier than tellurium, r²SCAN's split-off energies were typically 5% under the measured ones (in Carrier and Wei, arXiv:cond-mat/0403409), while its gaps are usually too narrow, and its spin splittings have had only one test against measurement (Sakano et al., arXiv:1205.3005)."}, "notes": ["The bands, and so the gap, were made self-consistent with spin–orbit coupling, with no atom moved.", "The crystal has an inversion, which with time reversal keeps every level twofold, so no band's spins are split.", "Coordinates of k are in the reciprocal axes of the conventional cell.", "The remaining notes are on the crystal's structure and ground state.", "Without spin–orbit coupling, the gap in r²SCAN+rVV10 of a halide of Tl or Pb is typically about 10% too narrow."], "values": {"r²SCAN_gap_without_the_coupling_eV": 3.98, "r²SCAN_gap_with_the_coupling_eV": 3.9, "valence_top_at": "near k = (0.01, 0.54, 0.49)", "conduction_bottom_at": "zone-boundary point k = (0, 0, 0.5)", "valence_spin_splitting_meV": 0, "valence_spin_splitting_coefficient_α_eV_Å": 0, "conduction_spin_splitting_meV": 0, "conduction_spin_splitting_coefficient_α_eV_Å": 0}, "structure": {"cell": {"a": 10.777, "b": 6.19, "c": 5.154, "beta": 94.98}, "sites": [["Tl", "4i", 0.3554, 0, 0.3108], ["Ge", "2a", 0, 0, 0], ["Cl", "4i", 0.1827, 0, 0.7952], ["F", "8j", 0.0641, 0.2074, 0.216]], "relaxed_in": "r²SCAN+rVV10", "starting_structure": "a calculated one from the Alexandria database"}, "ground_state": {"method": "r²SCAN+rVV10", "program": "dft", "energy_above_hull_meV_per_atom": 38, "magnetic_order": "none"}, "notes_on_the_results": {"notes": ["Without the coupling, neither edge is a threefold level that lies clear of the other bands, so no split-off energy is given."]}, "run_times": {"this_property": ["r²SCAN single point, 2 runs (9 atoms): 8 s (50 k-points) and 15 s (216 k-points) on 4 vCPUs (Intel Xeon).", "r²SCAN single point with band energies, 3 runs (9 atoms, 50 k-points): from 7 s (bands at 17 k-points) to 23 s (bands at 117 k-points) on 4 vCPUs (Intel Xeon), summing to 39 s.", "r²SCAN+SOC single point with band energies (9 atoms, 50 k-points, with a search for the band edges over many further k-points): 12 s on 16 vCPUs (Intel Xeon).", "Together these used 7.3 vCPU-minutes."]}}